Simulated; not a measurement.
{"formula": "K2ZrSi3O9", "space_group": "P6_3/m", "property": "point defect", "of": {"defect": "F on O's site", "site": ["O", "12i", 0.0161, 0.7611, 0.6167]}, "method": {"name": "HSE06 supercell at one k-point, with the atoms held where r²SCAN left them after a search in PBEsol, and corrected for its size", "program": "VASP 6.6.1, with our DFT code for the band gap and the permittivities, and pydefect 0.10.1 for the correction"}, "notes": ["Only the nearest neighbours are listed, so longer bonds may be left out.", "The remaining notes are on the crystal's structure and ground state.", "The gap in r²SCAN is typically 20 to 30% too narrow, by our tests."], "caution": "Some of these results are doubtful; see the notes after them.", "structure": {"cell": {"a": 6.927, "c": 10.242}, "sites": [["K", "4f", "1/3", "2/3", 0.0547], ["Zr", "2b", 0, 0, 0], ["Si", "6h", 0.3859, 0.1241, 0.25], ["O", "6h", 0.4841, 0.3949, 0.25], ["O", "12i", 0.0161, 0.7611, 0.6167]], "relaxed_in": "r²SCAN", "starting_structure": "a measured one from the Crystallography Open Database"}, "values": {"host_band_gap_eV": 6.68, "stable_charges": [1, -1], "transition_levels": [{"charges": "+1/-1", "above_valence_band_eV": 5.21, "below_conduction_band_eV": 1.47}]}, "ground_state": {"method": "r²SCAN", "program": "our DFT code", "energy_above_hull_meV_per_atom": 0, "magnetic_order": "none"}, "notes_on_the_results": {"notes": ["Charges from +1 to −3 were calculated, in a supercell of 90 atoms whose images lie 10.2 Å apart. There, at one mean-value k-point, away from Γ, VASP relaxed 18 defect structures with PBEsol, and then, with r²SCAN, the best at each charge that the defect held. A relaxation stops, often at its first step in the second functional, once it is predicted to gain under 4 meV more in the first or 8 meV in the second, and that gain is counted. One that runs out of steps may have up to 50 meV left. The size correction (after Kumagai and Oba) uses a static permittivity of 8.8 to 9.4 by axis. Of two sites it is on the one that is lowest at a charge of +1, by 1.01 eV in PBEsol. Its other charges were started only there, and on another site its levels may differ.", "VASP then ran HSE06 on four of the defect's structures and on the perfect cell, with the atoms held. Those are the states that were stable in r²SCAN or might become so, and the hybrid hasn't tested any other charge. The valence-band top is the perfect cell's highest level, moved by r²SCAN's step from its k-point to the true top, and the gap of 6.7 eV is HSE06's by our DFT code.", "As the Fermi level rises through the gap, the defect's charge goes from +1 to −1. (+1/−1) lies 5.21 eV above the valence-band top and 1.47 eV below the conduction-band bottom. It takes more than one electron at once (negative U), and there the charge 0 lies 0.76 eV higher.", "Counting from the valence-band top, the study from r²SCAN's energies, in the same gap, has (+1/−1) at 5.13 eV.", "At a charge of +1, it has 1 Si at 1.65 Å and 1 Zr at 2.36 Å, where O had 1 Si at 1.60 Å and 1 Zr at 2.09 Å. At a charge of −1, it has 1 Zr at 2.09 Å, 1 O at 2.49 Å and 2 K at 2.51 to 2.54 Å, where O had 1 Si at 1.60 Å and 1 Zr at 2.09 Å (of which 1 Si is now 2.75 Å away), and lies 1.4 Å off the site.", "HSE06 often makes so wide a gap too narrow, by a few tenths of an eV or, in the widest, by over 2 eV, so levels may lie further from one edge or both than is given, and one just inside the true gap may be missed."], "on_the_method": {"known_error": "Twenty donors' levels were 0.13 eV from measured ones on average, but the eight deeper than 0.1 eV were 0.3 off and the worst 1.2."}}, "run_times": {"this_property": ["Our DFT code, r²SCAN single point (30 atoms, 48 k-points): 14 s on 4 vCPUs (Intel Xeon 6975P-C).", "Our DFT code, HSE06 single point with band energies (30 atoms, 18 k-points, bands at 1 k-point): 97 s on 16 vCPUs (Intel Xeon).", "Our DFT code, r²SCAN single point with band energies (30 atoms, 75 k-points, bands at 4 k-points): 9 s on 16 vCPUs (Intel Xeon).", "Our DFT code, r²SCAN DFPT Γ-point phonons, permittivity and Born charges with their ground state (30 atoms, 48 k-points, further k-points of its own for the field's response): 2.6 min on 16 vCPUs (Intel Xeon).", "pydefect, finite-size charge corrections, 22 runs: 2 to 4 s each on 4 vCPUs, summing to 53 s.", "Its runs, timed or not, include those on the perfect crystal, and the semilocal search for the defect's structures."]}}